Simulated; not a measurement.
{"formula": "ZrB2", "space_group": "P6/mmm", "property": "the elastic constants, and the bulk, shear and Young's moduli", "method": {"name": "small strains, starting from the crystal as relaxed in optB88-vdW", "program": "VASP 6.6.1", "run_in": "optB88-vdW", "as_run": ["VASP strained the relaxed crystal, in optB88-vdW."], "in_general": "The cell is strained slightly along each independent direction, its atoms are relaxed, and the elastic constants are read from the stresses, in the ground state's own method and magnetic order. The moduli are Hill's means for a dense polycrystal at 0 K. They say how a perfect crystal gives at first, and nothing of when it yields or breaks. Our DFT code, VASP or ABINIT gives the forces and stresses, and our own scripts fit the constants to them. Outside our DFT code they also relax the atoms, and they correct VASP's stress for its cutoff."}, "notes": ["VASP strained the relaxed crystal, in optB88-vdW."], "values": {"bulk_modulus_in_GPa": 237, "shear_modulus_in_GPa": 223, "Young's_modulus_in_GPa": 509}, "structure": {"cell": {"a": 3.169, "c": 3.563}, "sites": [["Zr", "1a", 0, 0, 0], ["B", "2d", "1/3", "2/3", 0.5]], "relaxed_in": "optB88-vdW", "starting_structure": "a measured one from the Crystallography Open Database"}, "notes_on_the_results": {"notes": ["Elastic constants in GPa (atoms relaxed under strains of about 2%, x along a and y in the plane of a and b): C₁₁ = 547, C₁₂ = 61.1, C₁₃ = 124, C₃₃ = 422, C₄₄ = 243.", "A polycrystal, by Hill's mean: bulk modulus 237 GPa, shear modulus 223 GPa, Young's modulus 509 GPa, Poisson's ratio 0.14."]}, "run_times": {"this_calculation": ["The learned potential PET-OMat, finite-difference Hessian to precondition DFT's relaxation, 4 runs (3 atoms): 1 to 12 s each on 4 vCPUs (AMD EPYC), summing to 24 s.", "VASP, optB88-vdW relaxation in a fixed cell for the elastic constants, 4 runs (3 atoms, 11,109 k-points): from 46 s (1 step) to 4.0 min (2 steps) on 16 vCPUs, summing to 9.0 min.", "Together these used 2.4 vCPU-hours."]}}